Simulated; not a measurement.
{"formula": "ScAl3C3", "space_group": "P6_3/mmc", "property": "point defect", "of": {"defect": "interstitial Al"}, "method": {"name": "HSE06 supercell at one k-point, with the atoms held where r²SCAN left them after a search in PBEsol, and corrected for its size", "program": "VASP 6.6.1, with our DFT code for the band gap and the permittivities, and pydefect 0.10.1 for the correction", "known_error": "This sort of defect wasn't checked systematically, but donors' levels deeper than 0.1 eV were 0.3 eV from measured ones on average, and anion vacancies' 0.5 eV."}, "notes": ["Only its likeliest places were calculated, so a lower one may have been missed. Only the nearest neighbours are listed, so longer bonds may be left out.", "A shallow level's depth isn't the hybrid's own, since the model takes its mass and permittivity from the study in r²SCAN.", "The remaining notes are on the crystal's structure and ground state.", "In an intermetallic compound, boride, carbide or silicide of a transition metal, the gap in r²SCAN can be too wide as well as too narrow."], "caution": "Some of these results are doubtful; see the notes after them.", "values": {"host_band_gap_eV": 0.74, "stable_charges": [3, 2, 1, 0], "further_charges_may_be_stable": true, "transition_levels": [{"charges": "+3/+2", "above_valence_band_eV": 0.73, "below_conduction_band_eV": 0.02, "kind": "shallow donor"}, {"charges": "+2/+1", "above_valence_band_eV": 0.74, "below_conduction_band_eV": 0.0, "kind": "shallow donor"}, {"charges": "+1/0", "above_valence_band_eV": 0.74, "below_conduction_band_eV": 0.0, "kind": "shallow donor"}]}, "structure": {"cell": {"a": 3.346, "c": 16.722}, "sites": [["Sc", "2a", 0, 0, 0], ["Al", "2c", "1/3", "2/3", 0.25], ["Al", "4f", "1/3", "2/3", 0.6295], ["C", "2d", "1/3", "2/3", 0.75], ["C", "4f", "1/3", "2/3", 0.0869]], "relaxed_in": "r²SCAN", "starting_structure": "a measured one from the Crystallography Open Database"}, "ground_state": {"method": "r²SCAN", "program": "our DFT code", "energy_above_hull_meV_per_atom": 0, "magnetic_order": "none"}, "notes_on_the_results": {"notes": ["Charges from +3 to +1 were calculated, in a supercell of 126 atoms whose images lie 10.0 Å apart. There, at one mean-value k-point, away from Γ, VASP relaxed six defect structures with PBEsol, and then, with r²SCAN, the best at each charge that the defect held. A relaxation stops, often at its first step in the second functional, once it is predicted to gain under 4 meV more in the first or 8 meV in the second, and that gain is counted. One that runs out of steps may have up to 50 meV left. The size correction (after Kumagai and Oba) uses a static permittivity of 22 to over 200 by axis.", "VASP then ran HSE06 on two of the defect's structures and on the perfect cell, with the atoms held. Those are the states that were stable in r²SCAN or might become so, and the hybrid hasn't tested any other charge. The valence-band top is the perfect cell's highest level, moved by r²SCAN's step from its k-point to the true top, and the gap of 0.7 eV is HSE06's by our DFT code.", "As the Fermi level rises through the gap, the defect's charge goes from +3 to +2, then +1, then 0. (+3/+2) is shallow: no deeper state of its electron was found, and a hydrogen-like model with a calculated band mass of 0.39 free-electron masses binds it by roughly 0.017 eV. (+2/+1) is shallow: no deeper state of its electron was found, and a hydrogen-like model with a calculated band mass of 0.39 free-electron masses binds it by under 0.01 eV. (+1/0) is shallow: no supercell had that charge, and a hydrogen-like model with a calculated band mass of 0.39 free-electron masses binds it by under 0.01 eV. No negative state was found to be stable in the gap.", "Counting from the valence-band top, the study from r²SCAN's energies, in the same gap, has (+3/+2) shallow, about 0.017 eV from the conduction-band bottom by a hydrogen-like model; (+2/+1) shallow, under 0.01 eV from the conduction-band bottom by a hydrogen-like model; (+1/0) shallow, under 0.01 eV from the conduction-band bottom by a hydrogen-like model.", "At a charge of +3, it has 6 C at 2.09 to 2.50 Å and 6 Al at 2.38 to 2.52 Å.", "In HSE06 some of the charge is in a band at a charge of +2, so that state is left out.", "No run was made at a charge of 0, so a deeper state there isn't ruled out. No run was made at a negative charge, since the search stops where PBEsol shows no level of the defect's own for more electrons, so such a state isn't ruled out.", "These further numbers aren't settled. A state at a charge of +2 isn't counted, since some of the charge is in a band. If it is counted, then by HSE06's own states, at +3 and +2, (+3/+2) lies 0.14 eV inside the conduction band. The energy of so spread an electron depends on the cell. At its one k-point, the perfect crystal's lowest empty level lies 0.52 eV above the conduction-band bottom, and the electron gains up to 0.09 eV by exchange with itself."]}, "run_times": {"this_property": ["Our DFT code, r²SCAN single point (14 atoms, 98 k-points): 6 s on 4 vCPUs (AMD EPYC).", "Our DFT code, HSE06 single point (14 atoms, 128 k-points): 22 s on 16 vCPUs (AMD EPYC).", "Our DFT code, r²SCAN single point with band energies (14 atoms, 162 k-points, bands at 4 k-points): 6 s on 4 vCPUs (AMD EPYC).", "Our DFT code, r²SCAN DFPT Γ-point phonons, permittivity and Born charges with their ground state (14 atoms, 128 k-points, 363-point k-mesh for the density and further k-points of its own for the field's response): 25 s on 16 vCPUs (AMD EPYC).", "Our DFT code, r²SCAN DFPT Γ-point phonons with their ground state (14 atoms, 507 k-points): 32 s on 16 vCPUs (AMD EPYC).", "pydefect, finite-size charge corrections, 9 runs: 3 to 6 s each on 4 vCPUs, summing to 35 s.", "Its runs, timed or not, include those on the perfect crystal, and the semilocal search for the defect's structures."]}}